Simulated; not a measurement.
{"formula": "Ti4InC2As", "space_group": "P-6m2", "property": "orbital make-up of the electronic states", "method": {"name": "r²SCAN, with Löwdin's projections of the states", "program": "our DFT code", "known_error": "In our tests on 61 crystals, our DFT code and VASP agreed within 0.05 eV on a centre and 1 point on a share nine times in ten, but another choice of orbitals often changes a share by 10 to 60% of itself, and typically moves a centre by 0.1 eV, or by 0.3 for an early metal's d and 0.7 for a metal's p."}, "notes": ["Our DFT code projects the states on free atoms' orbitals, made orthogonal by Löwdin's method, and our own script averages over energy, so counts and shares are approximate.", "A shell's centre is the mean energy of the middle 80% of its filled states, over all its element's atoms, and its marks are the means around their 10% and 90% points. Its count includes its share of the bonds, so a formally empty shell has one too.", "Energies are from the Fermi level, and states are counted down to −17 eV. A shell may have gaps between its marks, so its centre is a mean and needn't be a level. Weight in a distant band can pull a mark far out, and the centre too.", "Densities of states are of both spins, and are converged to about 5%, except beside narrow peaks and in dips. Those at the Fermi level are averaged over about 0.1 eV, so beside a steep edge they take in its tail.", "The rest of the states lies in shells that aren't named, such as most elements' outer s, or in no orbital, as between the atoms. Most metals' empty p shells aren't projected on, so their neighbours' counts and shares take in part of that weight.", "These states are calculated without spin–orbit coupling, which would split In 5p."], "structure": {"cell": {"a": 3.165, "c": 13.063}, "sites": [["Ti", "2g", 0, 0, 0.3566], ["Ti", "2h", "1/3", "2/3", 0.185], ["In", "1a", 0, 0, 0], ["C", "2i", "2/3", "1/3", 0.2683], ["As", "1d", "1/3", "2/3", 0.5]], "relaxed_in": "r²SCAN", "starting_structure": "a calculated one from the Open Quantum Materials Database"}, "values": {"filled_shells": {"Ti 3d": {"electrons_per_atom": 2.8, "centre_eV": -2.38, "lower_mark_eV": null, "upper_mark_eV": -0.3}, "In 5s": {"electrons_per_atom": 1.2, "centre_eV": -5.37, "lower_mark_eV": -8.4, "upper_mark_eV": -2.0}, "In 5p": {"electrons_per_atom": 2.3, "centre_eV": -2.7, "lower_mark_eV": null, "upper_mark_eV": -0.8}, "C 2p": {"electrons_per_atom": 3.4, "centre_eV": -3.39, "lower_mark_eV": -4.8, "upper_mark_eV": -2.4}, "As 4s": {"electrons_per_atom": 1.6, "centre_eV": -11.25, "lower_mark_eV": -12.9, "upper_mark_eV": -8.0}, "As 4p": {"electrons_per_atom": 3.7, "centre_eV": -3.41, "lower_mark_eV": -5.9, "upper_mark_eV": -0.7}}, "states_at_the_fermi_level_per_eV_per_atom": 0.47, "mean_states_per_eV_per_atom_in_ranges_from_the_fermi_level": {"−1.5 to 0 eV": 0.54, "−0.3 to 0 eV": 0.68, "0 to 0.3 eV": 0.39, "0 to 1.5 eV": 0.47}, "shares_at_the_fermi_level_percent": {"Ti 3d": 77, "As 4p": 11, "In 5p": 4, "C 2p": 3, "In 5s": 1, "the rest": 3}, "states_at_the_fermi_level_per_eV_per_atom_of_its_element": {"Ti 3d": 0.72, "In 5s": 0.031, "In 5p": 0.16, "C 2p": 0.055, "As 4s": 0.012, "As 4p": 0.43}}, "ground_state": {"method": "r²SCAN", "program": "our DFT code", "energy_above_hull_meV_per_atom": 35, "magnetic_order": "none"}, "notes_on_the_results": {"notes": ["Part of Ti 3d lies far down, among the s bands, which pull its lower mark down to −6.8 eV, so that isn't given as a value.", "Part of In 5p lies far down, among the s bands, which pull its lower mark down to −7.0 eV, so that isn't given as a value.", "Within 1.5 eV of the Fermi level the density of states, per eV and atom and averaged over about 0.1 eV, is highest (0.76) at −1.10 eV. It stays above half of that from −1.53 to +0.18 eV, which reaches beyond those 1.5 eV. Within 1.5 eV of the Fermi level it is lowest (0.29) at +0.40 eV."]}, "run_times": {"this_property": ["Our DFT code, r²SCAN single point with density of states (8 atoms, 507 k-points, 2,880-point k-mesh for the density of states): 41 s on 4 vCPUs (AMD EPYC)."]}}